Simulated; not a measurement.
{"formula": "YNbIr2Sb2", "space_group": "Pmn2_1", "property": "band gap", "method": {"name": "HSE06, without phonons or spin–orbit coupling, but for the values that name the coupling", "program": "dft", "known_error": "In our tests on nine compounds of Pd, Pt or Ir without moments, none an oxide, fluoride or chloride, HSE06 missed the measured gap by 0.3 eV on average, either way."}, "notes": ["In our tests on eight semiconductors of Ru or Ir, HSE06's gaps were 0.3 eV wider than measured on average, and r²SCAN's were the nearer in six.", "HSE06's band edges were sought on its k-mesh, at points where the ground state's bands lie at or near their edges, and where its own levels pointed to a narrower gap. So a place that symmetry doesn't fix is usually taken from those bands, and is only rough.", "The change that spin–orbit coupling makes to the gap is from HSE06 made self-consistent with it.", "Coordinates of k are in the reciprocal axes of the conventional cell."], "values": {"band_gap_eV": 1.21, "gap_type": "indirect", "valence_top_at": "Γ", "conduction_bottom_at": "near k = (0.43, 0, 0)", "least_direct_gap_eV": 1.69, "least_direct_gap_at": "Γ", "band_gap_with_spin_orbit_eV": 1.09, "least_direct_gap_with_spin_orbit_eV": 1.59}, "structure": {"cell": {"a": 4.496, "b": 9.027, "c": 6.358}, "sites": [["Y", "2a", 0, 0.1243, 0], ["Nb", "2a", 0, 0.6198, 0.0139], ["Ir", "2a", 0, 0.3901, 0.2745], ["Ir", "2a", 0, 0.8498, 0.2322], ["Sb", "2a", 0, 0.1281, 0.4955], ["Sb", "2a", 0, 0.6262, 0.5212]], "relaxed_in": "r²SCAN", "starting_structure": "a calculated one from the Open Quantum Materials Database"}, "ground_state": {"method": "r²SCAN", "program": "dft", "energy_above_hull_meV_per_atom": 0, "band_gap_eV": 0.79, "band_gap_with_spin_orbit_eV": 0.69, "magnetic_order": "none"}, "run_times": {"this_property": ["HSE06 single point with band energies, 2 runs (12 atoms): 24 s (18 k-points, bands at 1 k-point) and 52 s (72 k-points, bands at 6 k-points) on 16 vCPUs (AMD EPYC).", "HSE06+SOC single point with band energies (12 atoms, 18 k-points, bands at 1 k-point): 2.0 min on 32 vCPUs (AMD EPYC).", "Together these used 86 vCPU-minutes."]}}